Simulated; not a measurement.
{"formula": "Li2PtH6", "space_group": "Fm-3m", "property": "Seebeck coefficient against doping and temperature", "of": {"carriers": "holes"}, "method": {"name": "Boltzmann equation at a constant relaxation time, on r²SCAN's bands with spin–orbit coupling", "program": "The DFT code and BoltzTraP2 26.3.1", "known_error": "In our only tests with gaps over 1 eV in r²SCAN, on three oxides and TiCoSb, whose gaps reach 2.2 eV, it fell short of all 14 measured coefficients, typically by a third."}, "notes": ["BoltzTraP2 interpolated the bands from 154 k-points that symmetry leaves distinct, and misses further points near the edges by about 1 meV.", "Each mass is that of one parabolic band with as many holes and the same conductivity or Seebeck coefficient.", "While one sign of carrier conducts, the coefficient depends on how the relaxation time changes with energy, and not on its length. The second set of values has scattering in proportion to the density of states, which in doped crystals missed measurements by more, nearly always falling short, and sometimes had the wrong sign.", "Doping only moves the Fermi level in the static crystal's bands, which is crude at 10²¹ per cm³. Phonon drag and polarons are left out, and whether the crystal can be so doped or so heated isn't calculated.", "The remaining notes are on the crystal's structure and ground state.", "The gap in r²SCAN is typically 20 to 30% too narrow, by our tests."], "caution": "Some of these results are doubtful; see the notes after them.", "values": {"net_doping_per_cm3": [1e+18, 1e+19, 1e+20, 1e+21], "seebeck_coefficient_microvolt_per_K": {"300 K": [709, 512, 319, 149], "600 K": [794, 596, 398, 204], "900 K": [827, 628, 430, 232]}, "seebeck_coefficient_with_scattering_by_density_of_states_microvolt_per_K": {"300 K": [608, 410, 224, 109], "600 K": [751, 553, 358, 187], "900 K": [813, 615, 418, 229]}, "conductivity_over_relaxation_time_1e18_per_ohm_m_s": {"300 K": [0.028, 0.28, 2.8, 27], "600 K": [0.026, 0.26, 2.6, 25], "900 K": [0.024, 0.24, 2.4, 24]}, "fermi_level_below_the_valence_band_top_eV": {"300 K": [-0.14, -0.08, -0.02, 0.06], "600 K": [-0.34, -0.23, -0.1, 0.03], "900 K": [-0.57, -0.39, -0.21, -0.01]}, "conductivity_mass_in_electron_masses": {"300 K": [0.99, 0.99, 1.0, 1.1], "600 K": [1.1, 1.1, 1.1, 1.1], "900 K": [1.2, 1.2, 1.2, 1.2]}, "seebeck_mass_in_electron_masses": {"300 K": [5.3, 5.3, 5.5, 6.1], "600 K": [5.1, 5.1, 5.1, 5.0], "900 K": [4.4, 4.4, 4.4, 4.2]}, "highest_power_factor_over_relaxation_time_1e10_W_per_m_K2_s": {"300 K": 59, "600 K": 100, "900 K": 130}, "doping_at_that_power_factor_per_cm3": {"300 K": 1e+21, "600 K": 1e+21, "900 K": 1e+21}, "seebeck_coefficient_at_that_power_factor_microvolt_per_K": {"300 K": 149, "600 K": 204, "900 K": 232}, "gap_of_these_bands_eV": 3.28}, "structure": {"cell": {"a": 6.692}, "sites": [["Li", "8c", 0.25, 0.25, 0.25], ["Pt", "4a", 0, 0, 0], ["H", "24e", 0.2436, 0, 0]], "relaxed_in": "r²SCAN", "starting_structure": "a calculated one from the Materials Project"}, "ground_state": {"method": "r²SCAN", "program": "dft", "energy_above_hull_meV_per_atom": 0, "magnetic_order": "none"}, "notes_on_the_results": {"notes": ["The bands have a gap of 3.28 eV, against a gap of 3.34 eV without spin–orbit coupling.", "Within 0.3 eV of their top, the valence bands have maxima at L (4 valleys) and at Γ (one valley, 0.29 eV lower). Valleys with a barrier of under 15 meV between them count as one.", "The highest power factor is sought among the dopings of 10¹⁷ to 10²¹ per cm³ that give the coefficient the carriers' own sign, and leave the Fermi level within 0.5 eV of the gap. At 300, 600 and 900 K it is still rising at one of those limits."]}, "run_times": {"this_property": ["r²SCAN+SOC single point with band energies (9 atoms, 5×5×5 k-mesh, bands at 29 k-points): 7 s on 4 vCPUs (AMD EPYC).", "r²SCAN+SOC single point with band energies, 2 runs (9 atoms, 5×5×5 k-mesh): 5 s (bands at 58 k-points) and 6 s (bands at 107 k-points) on 16 vCPUs (AMD EPYC).", "BoltzTraP2, band interpolation and Boltzmann transport (9 atoms, 4 bands, 154 irreducible k-points): 5 s on 4 vCPUs (AMD EPYC).", "BoltzTraP2, band interpolation and search for valleys (9 atoms, 4 bands, 154 irreducible k-points): 3 s on 4 vCPUs (AMD EPYC).", "Together these used 3.9 vCPU-minutes."]}}